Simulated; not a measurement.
{"material": "amorphous SiO₂/largely crystalline HfO₂ with an oxide layer of 75% Pa and 25% Eu", "family": "dipole layers between amorphous silica and largely crystalline hafnia", "design": {"dopant": "Pa", "codopant": "Eu", "share": 25}, "added_cations_1e14_per_cm2": {"Eu": 1.81, "Pa": 5.44}, "method": "Learned potentials made this structure. NEP89 quenched the two films, and PET-MAD relaxed them, and then, with every mass set to 25 u, melted the middle of the stack at 5000 K, held it at 3200 K for 4.5 ps, cooled it to 1400 K in 9 ps and then to 100 K, and relaxed it. r²SCAN in VASP at 420 eV (PAW, Γ point, dipole correction) then relaxed it for up to 12 steps, towards 0.12 eV/Å. Atoms tagged 0 stayed where the potentials put them, and those tagged 2 moved as one body. A threshold shift is the vacuum step of a blank, which is the same stack with a layer of HfO₂, less this stack's. The learned potential is poor for open 4f shells, so it melted Y in place of Eu, and only the DFT relaxation tells the two apart. There Eu is trivalent, with its 4f electrons held in the core, so their levels are left out of the gap. Our DFT code has no PAW file of Eu, Gd or Yb with 4f in the core, so VASP calculated these cells. The undoped ones are our DFT code's.", "check_against_measurements": "This method missed its check: for six elements, differences between mean shifts were 0.32 V off, where 0.25 was allowed and predicting no change gives 0.44. That supports a large change's direction, and not its size. The other quantities are unchecked. No measured shift was compared for Eu. No measured shift was compared for Pa.", "limits": "There is no silicon channel, gate metal or fixed charge, and the layer was put at the interface by hand. The potentials have no explicit long-range electrostatics. PET-MAD's energies favour large dipoles more than r²SCAN's do, so it probably exaggerates differences between layers. The slab's free faces can set its gap. The melt's height is fixed by an assumed volume for each oxide, which the added thickness mostly repeats.", "note": "This is one small glass. Its step scatters from glass to glass by 0.6 to 1.2 V, depending on the layer, so only the mean of many is a prediction. A state's shares are of its weight inside VASP's PAW spheres, and another division would give other shares.", "zero_of_the_shifts": "The blank only adds HfO₂ to HfO₂, which should shift nothing, yet its vacuum step lies 0.26 ± 0.05 V from that of the stack with no layer, for an unknown cause. So the zero of these shifts is unsure by about that much, and those from the blank were mostly more negative than the measured ones.", "threshold_shift_of_all_cells_V": {"mean": -0.34, "standard_error": 0.055, "cells": 128, "mean_from_the_stack_with_no_layer": -0.075}, "r2SCAN": {"vacuum_step_hafnia_less_silica_eV": -0.729, "slab_gap_eV": 1.834, "highest_filled_state_shares": {"O": 0.91, "Si": 0.0, "Hf": 0.08, "Pa": 0.01, "Eu": 0.0}, "lowest_empty_state_shares": {"O": 0.01, "Si": 0.0, "Hf": 0.0, "Pa": 0.99, "Eu": 0.0}, "threshold_shift_V": -0.501, "largest_force_left_eV_per_angstrom": 0.325, "dopants": {"Eu": {"effective_coordination_number": 5.72, "oxygen_bond_angstrom": 2.323, "share_of_its_oxygens_on_Si": 0.46, "share_of_its_oxygens_on_Hf": 0.46}, "Pa": {"effective_coordination_number": 5.38, "oxygen_bond_angstrom": 2.177, "share_of_its_oxygens_on_Si": 0.37, "share_of_its_oxygens_on_Hf": 0.44}}, "Si_O_Si_bridges": 40, "oxygens_on_one_Si": 16, "O_O_bonds": 0}, "structure_from_the_learned_potentials": {"cell_angstrom": [10.5, 10.5, 30.0], "elements": "O Si O O Si Si O O O O O Si O Si O Si O O Si O O O O Si Si O Si O Si O Si O O O Si Si O O Si O O O Si O Si O Si Si Si O O O Si Si O O O Si O O O O O O O Si O O O O O O O O O Hf Hf O O O O O O O O Hf O O O O O O O Hf O O O O O O Hf Hf O O O O Hf O Hf Hf O O O Hf Hf O O O O Hf O O O Hf O Hf O O O Hf Hf Hf O Hf O Hf O Hf Hf Hf Hf O O Hf Pa O O O O O O O O Eu O Eu O O O Pa O O O O Pa O Pa Pa Pa O", "tags": "10000011001001100010110110111100101010111001000100110000111000100000101021221112222212211222121221111221111112211112122111212222222222111122111111111111111111111111111111", "positions_angstrom": [[8.357, 9.373, 9.848], [5.124, 1.172, 6.411], [5.323, 3.706, 8.749], [8.865, 1.651, 6.114], [7.66, 2.62, 6.633], [10.136, 1.412, 7.084], [9.025, 5.051, 17.39], [3.302, 0.654, 10.661], [8.237, 4.099, 6.38], [4.528, 6.225, 8.755], [1.331, 0.739, 12.371], [8.641, 9.618, 8.241], [7.549, 8.554, 5.389], [2.654, 8.962, 16.067], [2.634, 2.995, 12.2], [0.167, 6.698, 8.775], [8.772, 8.165, 7.539], [3.753, 8.69, 9.216], [2.777, 9.968, 9.615], [9.89, 0.076, 7.962], [2.889, 2.115, 15.135], [5.532, 1.99, 12.946], [0.75, 8.021, 7.979], [0.44, 6.49, 11.82], [2.195, 1.682, 11.327], [2.434, 0.303, 8.275], [7.086, 8.894, 10.883], [0.367, 7.942, 12.596], [3.018, 4.526, 11.689], [3.265, 4.39, 10.107], [5.025, 7.752, 8.799], [9.002, 6.321, 5.57], [6.303, 1.954, 10.482], [10.246, 2.674, 8.113], [8.092, 0.797, 14.236], [6.013, 2.256, 8.946], [7.844, 0.944, 12.597], [3.163, 4.462, 7.352], [10.259, 2.434, 9.783], [5.488, 4.906, 20.912], [6.07, 10.09, 11.345], [3.552, 1.296, 6.031], [1.809, 5.321, 7.049], [3.192, 7.536, 15.43], [9.44, 5.14, 6.599], [1.423, 5.681, 8.602], [2.34, 0.419, 6.665], [9.274, 3.934, 12.158], [8.935, 7.883, 5.93], [7.305, 10.165, 7.516], [1.386, 9.464, 10.33], [7.936, 2.229, 15.007], [4.047, 4.688, 8.744], [1.264, 8.144, 6.43], [5.156, 1.198, 8.049], [0.493, 4.634, 6.329], [6.188, 7.908, 9.947], [6.379, 1.117, 11.865], [9.76, 0.994, 10.455], [9.471, 5.82, 8.076], [0.996, 1.225, 6.259], [10.416, 8.448, 5.526], [9.442, 3.611, 10.527], [2.024, 6.709, 6.183], [6.22, 2.295, 5.921], [6.49, 9.203, 6.468], [7.465, 2.416, 8.237], [5.609, 8.139, 7.324], [10.447, 6.997, 10.325], [2.268, 9.375, 6.142], [1.34, 2.346, 10.123], [5.518, 10.246, 5.733], [4.331, 4.937, 24.561], [8.119, 8.241, 19.952], [6.815, 10.186, 22.793], [8.29, 3.186, 24.18], [9.313, 6.787, 20.541], [5.18, 6.399, 18.604], [6.519, 5.033, 16.719], [1.565, 3.183, 22.794], [4.333, 8.435, 24.558], [6.812, 3.187, 22.798], [9.538, 3.194, 22.593], [4.333, 1.436, 24.558], [8.947, 6.028, 14.832], [5.7, 4.937, 23.088], [4.29, 10.188, 22.601], [8.224, 5.004, 20.357], [2.619, 2.28, 18.08], [1.565, 6.683, 22.797], [1.891, 1.431, 24.608], [9.585, 1.438, 24.546], [1.567, 5.436, 17.205], [0.452, 4.933, 23.08], [8.395, 1.208, 20.412], [7.145, 8.437, 24.609], [1.89, 4.93, 24.61], [0.087, 3.906, 15.553], [0.269, 8.275, 20.972], [10.48, 6.741, 18.874], [10.35, 9.862, 16.49], [0.455, 8.432, 23.077], [4.287, 6.688, 22.602], [3.069, 1.499, 20.584], [2.51, 6.957, 19.577], [2.98, 4.616, 20.221], [3.925, 2.637, 16.615], [2.645, 9.873, 19.51], [6.02, 10.161, 16.715], [0.455, 1.432, 23.076], [7.146, 1.435, 24.608], [5.102, 3.417, 18.634], [5.018, 8.39, 20.894], [7.906, 10.138, 19.365], [1.309, 5.067, 19.206], [1.891, 8.434, 24.608], [0.131, 10.195, 18.593], [6.814, 6.686, 22.798], [1.568, 10.183, 22.791], [9.324, 2.952, 20.454], [5.539, 1.459, 20.978], [1.579, 9.944, 15.292], [9.584, 4.938, 24.554], [4.282, 3.089, 20.458], [9.585, 8.434, 24.549], [8.291, 6.684, 24.181], [4.285, 3.191, 22.603], [9.538, 6.687, 22.592], [7.143, 4.936, 24.611], [3.036, 3.182, 24.187], [8.291, 10.184, 24.178], [5.702, 1.435, 23.086], [9.541, 10.186, 22.592], [3.038, 10.182, 24.184], [8.118, 10.328, 17.401], [1.488, 1.247, 19.314], [0.19, 3.201, 18.874], [4.251, 6.546, 20.42], [3.037, 6.682, 24.187], [5.703, 8.436, 23.086], [1.22, 8.462, 19.241], [4.393, 4.373, 15.48], [0.219, 5.004, 20.926], [4.44, 10.316, 20.433], [10.264, 9.831, 11.66], [7.95, 8.437, 12.17], [5.907, 10.175, 18.9], [10.103, 2.868, 12.98], [7.656, 4.048, 12.556], [9.602, 0.121, 14.292], [1.88, 5.698, 11.905], [6.229, 8.039, 16.165], [0.402, 1.705, 20.935], [7.748, 7.835, 14.454], [5.53, 1.525, 16.469], [0.938, 1.864, 14.397], [7.068, 10.155, 14.833], [10.475, 1.409, 16.467], [3.978, 9.676, 16.653], [6.756, 4.793, 18.782], [4.396, 4.832, 12.474], [1.455, 8.441, 17.15], [9.832, 5.465, 12.343], [9.437, 8.196, 15.956], [10.461, 6.105, 16.065], [6.114, 6.105, 14.246], [4.936, 6.396, 16.147], [5.916, 4.001, 13.726], [9.169, 3.022, 16.816], [7.972, 2.966, 18.648]]}, "structure_after_r2SCAN": {"cell_angstrom": [10.5, 10.5, 30.0], "elements": "O Si O O Si Si O O O O O Si O Si O Si O O Si O O O O Si Si O Si O Si O Si O O O Si Si O O Si O O O Si O Si O Si Si Si O O O Si Si O O O Si O O O O O O O Si O O O O O O O O O Hf Hf O O O O O O O O Hf O O O O O O O Hf O O O O O O Hf Hf O O O O Hf O Hf Hf O O O Hf Hf O O O O Hf O O O Hf O Hf O O O Hf Hf Hf O Hf O Hf O Hf Hf Hf Hf O O Hf Pa O O O O O O O O Eu O Eu O O O Pa O O O O Pa O Pa Pa Pa O", "tags": "10000011001001100010110110111100101010111001000100110000111000100000101021221112222212211222121221111221111112211112122111212222222222111122111111111111111111111111111111", "positions_angstrom": [[8.361, 9.419, 9.842], [5.124, 1.172, 6.411], [5.323, 3.706, 8.749], [8.865, 1.651, 6.114], [7.66, 2.62, 6.633], [10.136, 1.412, 7.084], [9.209, 4.998, 17.24], [3.368, 0.673, 10.604], [8.237, 4.099, 6.38], [4.528, 6.225, 8.755], [1.379, 0.741, 12.254], [8.641, 9.618, 8.241], [7.549, 8.554, 5.389], [2.851, 8.932, 15.763], [2.661, 2.975, 12.182], [0.167, 6.698, 8.775], [8.772, 8.165, 7.539], [3.753, 8.69, 9.216], [2.794, 9.964, 9.605], [9.89, 0.076, 7.962], [3.015, 2.126, 15.28], [5.596, 1.967, 12.934], [0.75, 8.021, 7.979], [0.454, 6.512, 11.8], [2.25, 1.694, 11.241], [2.434, 0.303, 8.275], [7.109, 8.884, 10.85], [0.399, 7.937, 12.61], [3.028, 4.525, 11.678], [3.25, 4.39, 10.097], [5.025, 7.752, 8.799], [9.002, 6.321, 5.57], [6.289, 1.911, 10.462], [10.246, 2.674, 8.113], [8.232, 0.739, 14.048], [6.013, 2.256, 8.946], [7.925, 0.94, 12.432], [3.163, 4.462, 7.352], [10.307, 2.429, 9.758], [5.79, 4.849, 20.554], [6.075, 10.044, 11.368], [3.552, 1.296, 6.031], [1.809, 5.321, 7.049], [3.377, 7.523, 15.091], [9.44, 5.14, 6.599], [1.423, 5.681, 8.602], [2.34, 0.419, 6.665], [9.327, 3.966, 12.068], [8.935, 7.883, 5.93], [7.305, 10.165, 7.516], [1.418, 9.468, 10.343], [8.151, 2.144, 14.858], [4.047, 4.688, 8.744], [1.264, 8.144, 6.43], [5.156, 1.198, 8.049], [0.493, 4.634, 6.329], [6.208, 7.9, 9.926], [6.399, 1.081, 11.835], [9.839, 0.995, 10.431], [9.471, 5.82, 8.076], [0.996, 1.225, 6.259], [10.416, 8.448, 5.526], [9.494, 3.63, 10.455], [2.024, 6.709, 6.183], [6.22, 2.295, 5.921], [6.49, 9.203, 6.468], [7.465, 2.416, 8.237], [5.609, 8.139, 7.324], [10.495, 7.063, 10.312], [2.268, 9.375, 6.142], [1.402, 2.381, 10.055], [5.518, 10.246, 5.733], [4.586, 4.843, 24.212], [8.443, 8.058, 19.554], [7.071, 10.092, 22.444], [8.546, 3.092, 23.831], [9.666, 6.647, 20.195], [5.394, 6.39, 18.295], [6.71, 5.085, 16.494], [1.821, 3.089, 22.445], [4.589, 8.341, 24.208], [7.068, 3.093, 22.448], [9.793, 3.1, 22.244], [4.589, 1.342, 24.208], [9.292, 5.939, 14.709], [5.956, 4.843, 22.738], [4.546, 10.094, 22.251], [8.522, 4.903, 20.093], [2.914, 2.645, 18.232], [1.821, 6.589, 22.447], [2.146, 1.337, 24.258], [9.841, 1.344, 24.197], [2.031, 5.322, 16.986], [0.708, 4.839, 22.73], [8.661, 1.11, 20.039], [7.4, 8.343, 24.259], [2.146, 4.836, 24.26], [0.324, 3.859, 15.522], [0.565, 8.147, 20.627], [10.831, 6.594, 18.503], [10.564, 9.803, 16.322], [0.711, 8.338, 22.728], [4.542, 6.594, 22.253], [3.287, 1.364, 20.345], [2.808, 6.882, 19.257], [3.285, 4.644, 20.12], [4.182, 2.751, 16.595], [2.918, 9.821, 19.155], [6.196, 10.12, 16.504], [0.711, 1.338, 22.727], [7.402, 1.341, 24.258], [5.393, 3.414, 18.358], [5.298, 8.315, 20.59], [8.196, 9.997, 19.065], [1.716, 4.872, 18.927], [2.146, 8.34, 24.259], [0.386, 10.104, 18.353], [7.07, 6.592, 22.449], [1.824, 10.089, 22.442], [9.528, 2.878, 20.141], [5.747, 1.391, 20.622], [1.775, 9.946, 15.054], [9.839, 4.844, 24.204], [4.452, 2.989, 20.117], [9.841, 8.34, 24.199], [8.547, 6.59, 23.832], [4.541, 3.097, 22.253], [9.794, 6.593, 22.243], [7.399, 4.842, 24.262], [3.292, 3.088, 23.837], [8.547, 10.09, 23.829], [5.958, 1.341, 22.737], [9.797, 10.092, 22.243], [3.293, 10.088, 23.835], [8.388, 10.278, 17.127], [1.734, 1.199, 19.088], [0.366, 3.06, 18.55], [4.506, 6.472, 20.149], [3.293, 6.588, 23.837], [5.959, 8.342, 22.736], [1.544, 8.368, 18.934], [4.611, 4.348, 15.34], [0.516, 4.894, 20.574], [4.691, 10.225, 20.14], [10.294, 9.836, 11.664], [8.034, 8.4, 12.079], [6.196, 10.057, 18.624], [10.218, 2.975, 12.905], [7.712, 4.004, 12.447], [9.722, -0.006, 13.943], [1.866, 5.667, 11.927], [6.433, 8.02, 16.0], [0.638, 1.614, 20.617], [7.997, 7.711, 14.303], [5.631, 1.475, 16.339], [1.161, 1.891, 14.264], [7.206, 10.125, 14.652], [10.617, 1.31, 16.223], [4.196, 9.564, 16.406], [7.03, 4.81, 18.536], [4.423, 4.81, 12.43], [1.685, 8.364, 16.858], [9.766, 5.531, 12.204], [9.664, 8.128, 15.846], [10.722, 6.088, 16.062], [6.222, 6.082, 14.107], [5.077, 6.449, 16.014], [6.006, 4.009, 13.623], [9.366, 2.954, 16.63], [8.137, 2.946, 18.409]]}, "run_times": ["melt and quench of 2 cells with the learned potential PET-MAD, 64 runs (170 atoms): 2,748 to 5,863 s each on 4 vCPUs (AMD EPYC, Intel Xeon).", "r²SCAN relaxation in VASP, 128 runs (170 atoms): 1,240 to 6,112 s each on 16 vCPUs (AMD EPYC, Intel Xeon).", "HSE06 single point in VASP, 4 runs (170 atoms): 1,778 to 3,280 s each on 16 vCPUs (AMD EPYC)."]}